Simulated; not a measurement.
{"formula": "CuAuGa", "space_group": "Ama2", "property": "optical response and colour of a metal", "method": {"name": "r²SCAN", "program": "dft", "known_error": "In our tests on 21 metals, its reflectance near 633 nm missed the measured one by 4 percentage points in the median, but by 19 to 28 in copper, TiN and AuAl₂, and in an earlier test by 38 in VN."}, "notes": ["The spectrum is that of independent particles, without local fields or spin–orbit coupling. The free electrons' damping isn't calculated, but taken as 0.1 eV. The transitions between bands are smeared by 0.1 eV, and their lifetimes, which would smooth peaks and dips, are left out.", "A reflectance is a flat surface's at normal incidence, and the colour is that of its mirror reflection in daylight. They and ε are means over polarisations. The film is free-standing and has that mean ε, and the sunlight is AM1.5G. The sphere is far smaller than the wavelength, and a value for a range is a mean over photon energy.", "r²SCAN puts the filled d bands of Cu and Au too high, so any transitions from them begin too low, in a true metal by some tenths of an eV.", "The lowest plasmon is taken as the first energy at which ε₁ rises through zero with an ε₂ under 2, or under 5 if that zero is sharp. The strongest peak of energy loss can lie far higher. Over 8 eV ε₁ often grazes zero, so the plasmon can be many eV wide, and another zero could have counted. Its energy hasn't been tested against measurement."], "structure": {"cell": {"a": 4.546, "b": 4.759, "c": 8.203}, "sites": [["Cu", "4b", 0.25, 0.1849, 0], ["Au", "4b", 0.25, 0.2034, 0.3286], ["Ga", "4b", 0.25, 0.1938, 0.6536]], "relaxed_in": "r²SCAN", "starting_structure": "a calculated one from the Alexandria database"}, "values": {"unscreened_plasma_energy_of_free_electrons_eV": 7.33, "least_unscreened_plasma_energy_over_polarisations_eV": 7.04, "polarisation_of_plasmon_and_onset": "along a", "lowest_plasmon_eV": 12.69, "interband_onset_eV": null, "reflectance_percent": {"450 nm": 60, "550 nm": 62, "633 nm": 70, "650 nm": 71}, "permittivity_at_633_nm": {"ε1": -14, "ε2": 17}, "interband_ε2": {"0.5 eV": 41, "0.75 eV": 42, "1 eV": 44, "1.25 eV": 29, "1.5 eV": 22, "2 eV": 15, "3 eV": 13, "5 eV": 5.5}, "plasmonic_quality_−ε1/ε2_at_633_nm": 0.83, "colour_CIELAB": {"L*": 83, "a*": 3, "b*": 2, "C*": 4}, "sunlight_absorbed_by_an_opaque_piece_percent": 28, "daylight_through_a_10_nm_film_percent": 25, "width_of_hyperbolic_range_eV": 0.0, "absorption_of_a_small_sphere_in_water_um2_per_um3": {"400 to 700 nm": 16, "700 to 1350 nm": 3.3}, "mean_interband_ε2_from_800_to_2500_nm": 36}, "ground_state": {"method": "r²SCAN", "program": "dft", "energy_above_hull_meV_per_atom": 52, "magnetic_order": "none"}, "notes_on_the_results": {"notes": ["The free electrons' plasma energy is 7.33 eV (7.8 along a, 7.0 along b and 7.1 along c). The plasmon is given for light polarised along a, where the crystal conducts best. With the transitions between bands, the lowest plasmon lies at 12.69 eV, where that polarisation's ε₁ rises through zero and ε₂, with the free electrons' part, is 1.7.", "For light polarised along a, the ε₂ of the transitions between bands is already over 1 at 0.3 eV, the lowest energy that is looked at, so no onset is given. A clear window, in which it stays under 1 just above the plasmon, is looked for only where the plasmon lies under 5 eV.", "At 633 nm, by axis, ε is −19 + 14i along a, −17 + 25i along b and −6.8 + 12i along c. Depending on the polarisation, it reflects 78% along a, 71% along b and 60% along c, a contrast of 19 points by the unrounded values.", "The absorption of a small sphere of it in water has no strong, clear peak between 0.5 and 5 eV, but rises to 91 μm² per μm³ by 5 eV. The sphere's plasmon needs ε₁ near −3.5 and a small ε₂."]}, "run_times": {"this_property": ["r²SCAN single point with independent-particle optics (6 atoms, 672 k-points, 336-point k-mesh for the optics, 80 bands, k·p interpolation between the k-points): 2.1 min on 4 vCPUs (Intel Xeon)."]}}